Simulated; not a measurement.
{"subject": "A step of wet etching: the Si–O bond of SiF₃–OGe(OH)₃, attacked in water by OH⁻, with 3 further water molecules", "context": "The cluster is a free molecule that stands for one site of SiGe's oxide, with no lattice to hold it. The etchant is met in TMAH, KOH and ammonia baths. Clusters and etchants are crossed systematically, so this needn't be a workable etch, and one step's rate isn't a film's etch rate.", "cluster_smiles": "[OH][Ge]([OH])([OH])[O:2][Si:1](F)(F)F", "etchant_smiles": "[OH-:3]", "numbered_atoms": "1 is the centre, 2 leaves it, and 3 or an atom like it attacks. Protons on N, O, S and halogens are free to move, so the names are of the starting forms.", "total_charge": -1, "method": {"search": "A learned potential (OrbMol-v2), with a correction for the solvent that we fitted to DFT, searched at random for the complexes, intermediates and saddles, with protons passing directly or by way of the other molecules. It kept only paths on which the named etchant breaks the named bond, though a water may bind the centre too, and which leave the cluster's other bonds whole. So an attack by another of the molecules, on another bond or on a capping group may be faster. Most of that search ran on a quicker network that we taught to copy the potential, which then refined the lowest. All structures are closed shells, so no path by way of radicals, or of the solid's own electrons and holes, was searched.", "structures_and_vibrations": "B3LYP-D4 in PySCF, in a C-PCM continuum of water with SMD's radii (but at least 2 Å for metals), then converged the lowest candidates, followed each saddle downhill to both its ends by relaxations in short steps, and gave the vibrations, by differences of its forces. Its basis is def2-SVP on H to F, and def2-TZVP on heavier atoms without the main groups' f functions, with diffuse functions on N, chalcogens and halogens. Every structure, vibration and energy here is from DFT or beyond. ", "energies": "Final energies are single points by PySCF, in the def2-TZVPD basis with density fitting, in SMD's continuum of water at 25 °C, with SMD18's radii for Br and I and at least 2 Å for each metal. Elements past Kr have def2's scalar-relativistic core potentials, and there is no other relativity, no spin–orbit coupling and no counterpoise correction. The second continuum is C-PCM, with 1.2 times the van der Waals radii (1.32 Å for H, and at least 2.4 Å for metals) and no surface tensions. The values in a vacuum are on the same structures. There most ions with two or more negative charges don't bind their last electrons, which only the basis holds in. CCSD(T) is a composite estimate of its basis limit in a vacuum, with ωB97M-V's solvation energy added: Hartree–Fock in quadruple zeta, MP2's correlation extrapolated from triple and quadruple zeta (both by PySCF), and Psi4's DLPNO-CCSD(T) less its local MP2 in triple zeta, with its normal cut-offs, but for a tight one on pairs and looser ones on triples. The bases are jun-cc-pV(n+d)Z for H, B to F and Al to Cl, cc-pwCVnZ for the d block, and aug-cc-pwCVnZ less its highest diffuse shell for the heavier p block, with core potentials from Cu on. The d block's outer cores and the heavier p block's d shells are correlated, and other cores are frozen. On 14 small reactions of ours, the local approximation was 0.014 eV (0.6% of their mean size) from canonical CCSD(T) on average, and at most 0.04 eV (3%), and bound every complex a little too weakly.", "charges_and_bond_orders": "Charges, Wiberg's bond orders (both in intrinsic atomic orbitals) and frontier levels are ωB97M-V's in SMD. Atoms are numbered by their lines in that point's own structure, and angles are in degrees.", "free_energies": "A free energy adds to each method's energy the zero-point and thermal terms of a rigid rotor and harmonic oscillator, with Grimme's free-rotor entropy for soft modes, at 1 mol/L. Each state is the lowest arrangement that was found for it, with no symmetry number or entropy of conformers, so values are for one bond. Changes of conformer and of hydrogen bonds, the moves of protons away from an intermediate's centre or within the reactants' and products' complexes, and a metal's uptake of water are all taken to be fast.", "barriers_and_rates": "The barrier is the largest rise in free energy along the path, from the separate reactants, their complex, or any intermediate that is reached before that rise's top. B3LYP-D4, with estimated thermal terms, judges which minima off the path are so reached. But where such a minimum seemed deep enough to raise the barrier, and its way in lay within about 30 kJ/mol of that top, ωB97M-V at 25 °C settles it for all methods. Every method's barrier is along the path that is lowest by ωB97M-V, which needn't be its own lowest. Rates are Eyring's, with no tunnelling or recrossing. The continuum is that of pure water at 25 °C at every temperature, which is a rough stand-in for a hot or concentrated bath, and its own entropy is counted in the energy. Bringing molecules together costs a gas's entropy here, so a barrier from the separate reactants probably grows too fast with temperature, by roughly 15 kJ/mol in 100 K, and these rates give no reliable activation energy."}, "known_errors": "These calculations missed their check against measurements, in every method. On 31 measured rates of molecules in water, ωB97M-V's barriers are 13 kJ/mol (17%) off on average, which is over a hundredfold in rate. It orders 49 of 53 clearly different pairs of molecules' rates rightly, but its differences are about as far off as the measured ones are large. Against 19 etch rates of Si, Ge and their compounds, each taken as one site's barrier, it's 27 kJ/mol (30%) off, and orders only 16 of 21 clear pairs rightly, so it doesn't predict selectivities. Its 22 activation energies are 30 kJ/mol (51%) too low on average. No molecule tested an oxidation, fluoride's attack on Si, or any bond of Si or Ge but Si–O, and nothing tested HfO₂, ZrO₂, a low-k film or any III–V compound but AlN. For Si–O bonds, ωB97M-V's barriers are 13 kJ/mol (19%) too high on average for four methylsiloxanes with H₃O⁺ and OH⁻, but 30 (30%) too low against six etch rates of silica. Water's own path also runs in such a bath, so a barrier above water's doesn't mean that this etchant slows the step. In our own tests, three new searches in place of the one, with an earlier and less thorough way of following them up, moved 102 barriers by 4 kJ/mol (6%) on average, 13 of them by over 10, and by at most 26. Converging and vibrating the structures again in a triple-zeta basis on every atom moved 21 smaller cases' barriers by 1.2 kJ/mol (1.4%) on average, and by at most 4. The forces leave out the grid's response. Adding it, on a finer grid, moved 34 structures' free energies by 0.3 kJ/mol on average (0.4% of a typical barrier), and by at most 3.", "separate_reactants": {"about": "The zero of every level is the cluster alone at 1 mol/L, and the etchant together with its waters at 1 mol/L, each in the continuum.", "cluster": {"centre": "Si6", "centre's_charge": 2.15, "centre's_neighbours": [{"atoms": "Si6–O5", "group": "O(Ge), which leaves", "length_ang": 1.58, "bond_order": 0.82, "charge": -0.99, "hydrogen_bonds_accepted": 0}, {"atoms": "Si6–F7", "group": "F", "length_ang": 1.585, "bond_order": 0.66, "charge": -0.57, "hydrogen_bonds_accepted": 0, "angle_from_the_leaving_atom": 110}, {"atoms": "Si6–F8", "group": "F", "length_ang": 1.587, "bond_order": 0.66, "charge": -0.57, "hydrogen_bonds_accepted": 0, "angle_from_the_leaving_atom": 113}, {"atoms": "Si6–F9", "group": "F", "length_ang": 1.586, "bond_order": 0.66, "charge": -0.57, "hydrogen_bonds_accepted": 0, "angle_from_the_leaving_atom": 113}], "highest_filled_eV": -11.85, "lowest_empty_eV": 0.317}, "etchant_with_its_waters": {"molecules": "OH⁻ + 3 H₂O", "highest_filled_eV": -9.85}}, "mechanism": "associative: the centre takes a new group, and the bond breaks afterwards", "lowest_path_found": [{"point": "the reactants' complex", "molecules": "GeSiH₂O₄F₃⁻ + 4 H₂O", "free_energy_at_25_C_kJ_per_mol": {"ωB97M-V": -20.4, "PBE0-D3(BJ)": -23.4, "r²SCAN-D4": -28.7, "LC-ωPBE-D3(BJ)": -15.4, "ωB97M-V in C-PCM": -27.9}, "energy_without_thermal_terms_by_ωB97M-V_kJ_per_mol": -102.0, "centre": "Si6", "centre's_charge": 2.12, "centre's_neighbours": [{"atoms": "Si6–O5", "group": "O(Ge), which leaves", "length_ang": 1.572, "bond_order": 0.88, "charge": -1.0, "hydrogen_bonds_accepted": 0}, {"atoms": "Si6–F7", "group": "F", "length_ang": 1.591, "bond_order": 0.65, "charge": -0.57, "hydrogen_bonds_accepted": 0, "angle_from_the_leaving_atom": 111}, {"atoms": "Si6–F8", "group": "F", "length_ang": 1.592, "bond_order": 0.65, "charge": -0.57, "hydrogen_bonds_accepted": 0, "angle_from_the_leaving_atom": 114}, {"atoms": "Si6–F9", "group": "F", "length_ang": 1.592, "bond_order": 0.64, "charge": -0.57, "hydrogen_bonds_accepted": 0, "angle_from_the_leaving_atom": 114}]}, {"point": "saddle 1", "what": "Between the two ends of its descents, Si6–O10 forms and H17 moves from O10 to O1.", "unstable_mode_per_cm": "91i", "that_mode_mostly_changes": ["Si6–O10"], "free_energy_at_25_C_kJ_per_mol": {"ωB97M-V": -8.3, "PBE0-D3(BJ)": -4.8, "r²SCAN-D4": -13.6, "LC-ωPBE-D3(BJ)": 1.6, "ωB97M-V in C-PCM": -15.7}, "energy_without_thermal_terms_by_ωB97M-V_kJ_per_mol": -93.6, "centre": "Si6", "centre's_charge": 2.07, "centre's_neighbours": [{"atoms": "Si6–O5", "group": "O(Ge), which leaves", "length_ang": 1.584, "bond_order": 0.84, "charge": -1.0, "hydrogen_bonds_accepted": 0}, {"atoms": "Si6–F7", "group": "F", "length_ang": 1.617, "bond_order": 0.61, "charge": -0.6, "hydrogen_bonds_accepted": 0, "angle_from_the_leaving_atom": 105}, {"atoms": "Si6–F8", "group": "F", "length_ang": 1.595, "bond_order": 0.64, "charge": -0.57, "hydrogen_bonds_accepted": 0, "angle_from_the_leaving_atom": 118}, {"atoms": "Si6–F9", "group": "F", "length_ang": 1.597, "bond_order": 0.64, "charge": -0.57, "hydrogen_bonds_accepted": 0, "angle_from_the_leaving_atom": 119}, {"atoms": "Si6–O10", "group": "OH₂", "length_ang": 2.552, "bond_order": 0.14, "charge": -0.8, "hydrogen_bonds_accepted": 0, "angle_from_the_leaving_atom": 82}]}, {"point": "intermediate 1", "what": "an adduct", "molecules": "GeSiH₄O₅F₃⁻ + 3 H₂O", "free_energy_at_25_C_kJ_per_mol": {"ωB97M-V": -88.4, "PBE0-D3(BJ)": -79.7, "r²SCAN-D4": -86.5, "LC-ωPBE-D3(BJ)": -82.3, "ωB97M-V in C-PCM": -98.9}, "energy_without_thermal_terms_by_ωB97M-V_kJ_per_mol": -179.2, "centre": "Si6", "centre's_charge": 1.99, "centre's_neighbours": [{"atoms": "Si6–O5", "group": "O(Ge), which leaves", "length_ang": 1.659, "bond_order": 0.69, "charge": -0.99, "hydrogen_bonds_accepted": 0}, {"atoms": "Si6–F7", "group": "F", "length_ang": 1.637, "bond_order": 0.6, "charge": -0.6, "hydrogen_bonds_accepted": 0, "angle_from_the_leaving_atom": 118}, {"atoms": "Si6–F8", "group": "F", "length_ang": 1.716, "bond_order": 0.48, "charge": -0.63, "hydrogen_bonds_accepted": 1, "angle_from_the_leaving_atom": 90}, {"atoms": "Si6–F9", "group": "F", "length_ang": 1.726, "bond_order": 0.49, "charge": -0.64, "hydrogen_bonds_accepted": 0, "angle_from_the_leaving_atom": 92}, {"atoms": "Si6–O11", "group": "OH", "length_ang": 1.674, "bond_order": 0.69, "charge": -0.9, "hydrogen_bonds_accepted": 1, "angle_from_the_leaving_atom": 122}]}, {"point": "saddle 2", "what": "Between the two ends of its descents, Si6–O12 forms.", "unstable_mode_per_cm": "98i", "that_mode_mostly_changes": ["Si6–O12"], "free_energy_at_25_C_kJ_per_mol": {"ωB97M-V": -53.5, "PBE0-D3(BJ)": -39.7, "r²SCAN-D4": -49.3, "LC-ωPBE-D3(BJ)": -45.2, "ωB97M-V in C-PCM": -64.0}, "energy_without_thermal_terms_by_ωB97M-V_kJ_per_mol": -139.1, "centre": "Si6", "centre's_charge": 1.98, "centre's_neighbours": [{"atoms": "Si6–O5", "group": "O(Ge), which leaves", "length_ang": 1.724, "bond_order": 0.59, "charge": -0.97, "hydrogen_bonds_accepted": 1}, {"atoms": "Si6–F7", "group": "F", "length_ang": 1.644, "bond_order": 0.57, "charge": -0.62, "hydrogen_bonds_accepted": 0, "angle_from_the_leaving_atom": 99}, {"atoms": "Si6–F8", "group": "F", "length_ang": 1.693, "bond_order": 0.53, "charge": -0.64, "hydrogen_bonds_accepted": 0, "angle_from_the_leaving_atom": 165}, {"atoms": "Si6–F9", "group": "F", "length_ang": 1.669, "bond_order": 0.55, "charge": -0.62, "hydrogen_bonds_accepted": 0, "angle_from_the_leaving_atom": 87}, {"atoms": "Si6–O10", "group": "OH", "length_ang": 1.705, "bond_order": 0.64, "charge": -0.91, "hydrogen_bonds_accepted": 1, "angle_from_the_leaving_atom": 90}, {"atoms": "Si6–O12", "group": "OH₂", "length_ang": 2.813, "bond_order": 0.08, "charge": -0.8, "hydrogen_bonds_accepted": 0, "angle_from_the_leaving_atom": 84}]}, {"point": "intermediate 2", "what": "an adduct", "molecules": "GeSiH₆O₆F₃⁻ + 2 H₂O", "free_energy_at_25_C_kJ_per_mol": {"ωB97M-V": -54.0, "PBE0-D3(BJ)": -39.4, "r²SCAN-D4": -50.3, "LC-ωPBE-D3(BJ)": -47.5, "ωB97M-V in C-PCM": -62.0}, "energy_without_thermal_terms_by_ωB97M-V_kJ_per_mol": -148.7, "centre": "Si6", "centre's_charge": 1.94, "centre's_neighbours": [{"atoms": "Si6–O5", "group": "O(Ge), which leaves", "length_ang": 1.751, "bond_order": 0.55, "charge": -0.97, "hydrogen_bonds_accepted": 1}, {"atoms": "Si6–F7", "group": "F", "length_ang": 1.685, "bond_order": 0.53, "charge": -0.64, "hydrogen_bonds_accepted": 0, "angle_from_the_leaving_atom": 94}, {"atoms": "Si6–F8", "group": "F", "length_ang": 1.705, "bond_order": 0.51, "charge": -0.65, "hydrogen_bonds_accepted": 0, "angle_from_the_leaving_atom": 173}, {"atoms": "Si6–F9", "group": "F", "length_ang": 1.691, "bond_order": 0.51, "charge": -0.64, "hydrogen_bonds_accepted": 0, "angle_from_the_leaving_atom": 89}, {"atoms": "Si6–O10", "group": "OH", "length_ang": 1.741, "bond_order": 0.58, "charge": -0.92, "hydrogen_bonds_accepted": 1, "angle_from_the_leaving_atom": 91}, {"atoms": "Si6–O12", "group": "OH₂", "length_ang": 2.025, "bond_order": 0.32, "charge": -0.7, "hydrogen_bonds_accepted": 0, "angle_from_the_leaving_atom": 89}]}, {"point": "saddle 3", "what": "Between the two ends of its descents, H18 moves from O11 to O13, H20 moves from O12 to O11 and H22 moves from O13 to O5.", "unstable_mode_per_cm": "656i", "that_mode_mostly_changes": ["O11–H18", "O13–H18"], "free_energy_at_25_C_kJ_per_mol": {"ωB97M-V": -25.6, "PBE0-D3(BJ)": -18.6, "r²SCAN-D4": -35.1, "LC-ωPBE-D3(BJ)": -25.7, "ωB97M-V in C-PCM": -31.8}, "energy_without_thermal_terms_by_ωB97M-V_kJ_per_mol": -107.9, "centre": "Si6", "centre's_charge": 1.92, "centre's_neighbours": [{"atoms": "Si6–O5", "group": "O(Ge), which leaves", "length_ang": 1.826, "bond_order": 0.47, "charge": -0.94, "hydrogen_bonds_accepted": 1}, {"atoms": "Si6–F7", "group": "F", "length_ang": 1.755, "bond_order": 0.46, "charge": -0.64, "hydrogen_bonds_accepted": 1, "angle_from_the_leaving_atom": 89}, {"atoms": "Si6–F8", "group": "F", "length_ang": 1.715, "bond_order": 0.5, "charge": -0.66, "hydrogen_bonds_accepted": 0, "angle_from_the_leaving_atom": 176}, {"atoms": "Si6–F9", "group": "F", "length_ang": 1.699, "bond_order": 0.5, "charge": -0.65, "hydrogen_bonds_accepted": 0, "angle_from_the_leaving_atom": 89}, {"atoms": "Si6–O10", "group": "OH", "length_ang": 1.764, "bond_order": 0.55, "charge": -0.93, "hydrogen_bonds_accepted": 0, "angle_from_the_leaving_atom": 88}, {"atoms": "Si6–O12", "group": "OH", "length_ang": 1.781, "bond_order": 0.53, "charge": -0.87, "hydrogen_bonds_accepted": 1, "angle_from_the_leaving_atom": 92}], "other_changing_bonds": [{"atoms": "O5–H22", "length_ang": 1.46, "bond_order": 0.22}, {"atoms": "O11–H18", "length_ang": 1.246, "bond_order": 0.39}, {"atoms": "O11–H20", "length_ang": 1.049, "bond_order": 0.62}, {"atoms": "O12–H20", "length_ang": 1.467, "bond_order": 0.22}, {"atoms": "O13–H18", "length_ang": 1.175, "bond_order": 0.45}, {"atoms": "O13–H22", "length_ang": 1.05, "bond_order": 0.61}]}, {"point": "intermediate 3", "what": "an adduct", "molecules": "GeSiH₆O₆F₃⁻ + 2 H₂O", "free_energy_at_25_C_kJ_per_mol": {"ωB97M-V": -45.4, "PBE0-D3(BJ)": -31.0, "r²SCAN-D4": -42.3, "LC-ωPBE-D3(BJ)": -40.0, "ωB97M-V in C-PCM": -57.1}, "energy_without_thermal_terms_by_ωB97M-V_kJ_per_mol": -134.6, "centre": "Si6", "centre's_charge": 1.94, "centre's_neighbours": [{"atoms": "Si6–O5", "group": "OH(Ge), which leaves", "length_ang": 1.97, "bond_order": 0.34, "charge": -0.81, "hydrogen_bonds_accepted": 0}, {"atoms": "Si6–F7", "group": "F", "length_ang": 1.738, "bond_order": 0.48, "charge": -0.63, "hydrogen_bonds_accepted": 1, "angle_from_the_leaving_atom": 85}, {"atoms": "Si6–F8", "group": "F", "length_ang": 1.689, "bond_order": 0.53, "charge": -0.65, "hydrogen_bonds_accepted": 0, "angle_from_the_leaving_atom": 175}, {"atoms": "Si6–F9", "group": "F", "length_ang": 1.685, "bond_order": 0.52, "charge": -0.64, "hydrogen_bonds_accepted": 0, "angle_from_the_leaving_atom": 86}, {"atoms": "Si6–O10", "group": "OH", "length_ang": 1.75, "bond_order": 0.56, "charge": -0.92, "hydrogen_bonds_accepted": 0, "angle_from_the_leaving_atom": 85}, {"atoms": "Si6–O12", "group": "OH", "length_ang": 1.738, "bond_order": 0.58, "charge": -0.9, "hydrogen_bonds_accepted": 1, "angle_from_the_leaving_atom": 90}]}, {"point": "saddle 4", "what": "Between the two ends of its descents, Si6–O5 breaks.", "unstable_mode_per_cm": "1i", "that_mode_mostly_changes": ["O5–Si6"], "free_energy_at_25_C_kJ_per_mol": {"ωB97M-V": -28.7, "PBE0-D3(BJ)": -9.5, "r²SCAN-D4": -20.6, "LC-ωPBE-D3(BJ)": -21.1, "ωB97M-V in C-PCM": -26.3}, "energy_without_thermal_terms_by_ωB97M-V_kJ_per_mol": -104.5, "centre": "Si6", "centre's_charge": 1.94, "centre's_neighbours": [{"atoms": "Si6–O5", "group": "OH(Ge), which leaves", "length_ang": 2.135, "bond_order": 0.26, "charge": -0.81, "hydrogen_bonds_accepted": 0}, {"atoms": "Si6–F7", "group": "F", "length_ang": 1.677, "bond_order": 0.53, "charge": -0.64, "hydrogen_bonds_accepted": 0, "angle_from_the_leaving_atom": 173}, {"atoms": "Si6–F8", "group": "F", "length_ang": 1.719, "bond_order": 0.48, "charge": -0.62, "hydrogen_bonds_accepted": 1, "angle_from_the_leaving_atom": 81}, {"atoms": "Si6–F9", "group": "F", "length_ang": 1.72, "bond_order": 0.48, "charge": -0.62, "hydrogen_bonds_accepted": 0, "angle_from_the_leaving_atom": 82}, {"atoms": "Si6–O10", "group": "OH", "length_ang": 1.72, "bond_order": 0.63, "charge": -0.95, "hydrogen_bonds_accepted": 0, "angle_from_the_leaving_atom": 88}, {"atoms": "Si6–O12", "group": "OH", "length_ang": 1.718, "bond_order": 0.63, "charge": -0.95, "hydrogen_bonds_accepted": 0, "angle_from_the_leaving_atom": 87}], "other_imaginary_modes_counted_as_real_per_cm": ["78i"]}, {"point": "the products' complex", "molecules": "SiH₂O₂F₃⁻ + GeH₄O₄ + 2 H₂O", "free_energy_at_25_C_kJ_per_mol": {"ωB97M-V": -79.4, "PBE0-D3(BJ)": -74.0, "r²SCAN-D4": -80.0, "LC-ωPBE-D3(BJ)": -74.2, "ωB97M-V in C-PCM": -86.5}, "energy_without_thermal_terms_by_ωB97M-V_kJ_per_mol": -171.7, "centre": "Si6", "centre's_charge": 1.99, "centre's_neighbours": [{"atoms": "Si6–O5", "group": "OH(Ge), which leaves", "length_ang": 4.864, "bond_order": 0, "charge": -0.9, "hydrogen_bonds_accepted": 0}, {"atoms": "Si6–F7", "group": "F", "length_ang": 1.7, "bond_order": 0.51, "charge": -0.65, "hydrogen_bonds_accepted": 0}, {"atoms": "Si6–F8", "group": "F", "length_ang": 1.729, "bond_order": 0.47, "charge": -0.62, "hydrogen_bonds_accepted": 1}, {"atoms": "Si6–F9", "group": "F", "length_ang": 1.64, "bond_order": 0.59, "charge": -0.6, "hydrogen_bonds_accepted": 0}, {"atoms": "Si6–O10", "group": "OH", "length_ang": 1.661, "bond_order": 0.71, "charge": -0.91, "hydrogen_bonds_accepted": 1}, {"atoms": "Si6–O11", "group": "OH", "length_ang": 1.68, "bond_order": 0.68, "charge": -0.88, "hydrogen_bonds_accepted": 1}]}], "barrier": {"at_25_C_kJ_per_mol": {"ωB97M-V": 62.8, "PBE0-D3(BJ)": 70.2, "r²SCAN-D4": 65.8, "LC-ωPBE-D3(BJ)": 61.1, "ωB97M-V in C-PCM": 72.6}, "range_over_the_methods_kJ_per_mol": 11.5, "that_range_as_percent_of_ωB97M-V's_barrier": 18, "by_ωB97M-V_it_runs": "from intermediate 1 to saddle 3", "its_parts_by_ωB97M-V_kJ_per_mol": {"energy_in_a_vacuum": 128.2, "the_continuum": -56.8, "zero_point_energy": -14.1, "thermal_enthalpy": -4.8, "minus_T_times_entropy": 10.3}, "the_same_rise_by_the_structures'_B3LYP-D4_kJ_per_mol": 63.1}, "rates": [{"celsius": 25, "barrier_by_ωB97M-V_kJ_per_mol": 62.8, "log10_of_the_rate_per_second_with_1_mol_per_L_of_etchant": {"ωB97M-V": 1.8, "PBE0-D3(BJ)": 0.5, "r²SCAN-D4": 1.3, "LC-ωPBE-D3(BJ)": 2.1, "ωB97M-V in C-PCM": 0.1}}, {"celsius": 80, "barrier_by_ωB97M-V_kJ_per_mol": 64.5, "log10_of_the_rate_per_second_with_1_mol_per_L_of_etchant": {"ωB97M-V": 3.3, "PBE0-D3(BJ)": 2.6, "r²SCAN-D4": 3.3, "LC-ωPBE-D3(BJ)": 4.0, "ωB97M-V in C-PCM": 2.3}}], "another_path": {"mechanism": "associative: the centre takes a new group, and the bond breaks afterwards", "points": ["the reactants' complex", "saddle 1", "intermediate 1", {"point": "saddle 5", "what": "Between the two ends of its descents, H15 moves from O3 to O12, H22 moves from O12 to O13 and H23 moves from O13 to O5.", "unstable_mode_per_cm": "514i", "that_mode_mostly_changes": ["O13–H23", "O5–H23"], "free_energy_at_25_C_kJ_per_mol": {"ωB97M-V": -3.8, "PBE0-D3(BJ)": -3.6, "r²SCAN-D4": -16.5, "LC-ωPBE-D3(BJ)": -0.6, "ωB97M-V in C-PCM": -3.5}, "energy_without_thermal_terms_by_ωB97M-V_kJ_per_mol": -86.8, "centre": "Si6", "centre's_charge": 2.01, "centre's_neighbours": [{"atoms": "Si6–O5", "group": "OH(Ge), which leaves", "length_ang": 1.707, "bond_order": 0.6, "charge": -0.88, "hydrogen_bonds_accepted": 0}, {"atoms": "Si6–F7", "group": "F", "length_ang": 1.685, "bond_order": 0.52, "charge": -0.65, "hydrogen_bonds_accepted": 0, "angle_from_the_leaving_atom": 89}, {"atoms": "Si6–F8", "group": "F", "length_ang": 1.714, "bond_order": 0.49, "charge": -0.63, "hydrogen_bonds_accepted": 1, "angle_from_the_leaving_atom": 90}, {"atoms": "Si6–F9", "group": "F", "length_ang": 1.637, "bond_order": 0.59, "charge": -0.6, "hydrogen_bonds_accepted": 0, "angle_from_the_leaving_atom": 117}, {"atoms": "Si6–O11", "group": "OH", "length_ang": 1.659, "bond_order": 0.73, "charge": -0.92, "hydrogen_bonds_accepted": 0, "angle_from_the_leaving_atom": 122}], "other_changing_bonds": [{"atoms": "O3–H15", "length_ang": 1.535, "bond_order": 0.19}, {"atoms": "O5–H23", "length_ang": 1.181, "bond_order": 0.44}, {"atoms": "O12–H15", "length_ang": 1.031, "bond_order": 0.66}, {"atoms": "O12–H22", "length_ang": 1.616, "bond_order": 0.15}, {"atoms": "O13–H23", "length_ang": 1.244, "bond_order": 0.39}]}, {"point": "intermediate 4", "what": "an adduct", "molecules": "GeSiH₄O₅F₃⁻ + 3 H₂O", "free_energy_at_25_C_kJ_per_mol": {"ωB97M-V": -12.8, "PBE0-D3(BJ)": -10.9, "r²SCAN-D4": -20.0, "LC-ωPBE-D3(BJ)": -8.4, "ωB97M-V in C-PCM": -17.9}, "energy_without_thermal_terms_by_ωB97M-V_kJ_per_mol": -97.8, "centre": "Si6", "centre's_charge": 2.02, "centre's_neighbours": [{"atoms": "Si6–O5", "group": "OH(Ge), which leaves", "length_ang": 1.87, "bond_order": 0.43, "charge": -0.82, "hydrogen_bonds_accepted": 0}, {"atoms": "Si6–F7", "group": "F", "length_ang": 1.672, "bond_order": 0.55, "charge": -0.64, "hydrogen_bonds_accepted": 0, "angle_from_the_leaving_atom": 173}, {"atoms": "Si6–F8", "group": "F", "length_ang": 1.631, "bond_order": 0.59, "charge": -0.6, "hydrogen_bonds_accepted": 0, "angle_from_the_leaving_atom": 86}, {"atoms": "Si6–F9", "group": "F", "length_ang": 1.638, "bond_order": 0.58, "charge": -0.59, "hydrogen_bonds_accepted": 1, "angle_from_the_leaving_atom": 86}, {"atoms": "Si6–O11", "group": "OH", "length_ang": 1.631, "bond_order": 0.78, "charge": -0.94, "hydrogen_bonds_accepted": 0, "angle_from_the_leaving_atom": 93}]}, {"point": "saddle 6", "what": "Between the two ends of its descents, Si6–O5 breaks and H17 moves from O10 to O11.", "unstable_mode_per_cm": "602i", "that_mode_mostly_changes": ["O11–H17", "O10–H17"], "free_energy_at_25_C_kJ_per_mol": {"ωB97M-V": -1.7, "PBE0-D3(BJ)": -2.1, "r²SCAN-D4": -14.2, "LC-ωPBE-D3(BJ)": 2.6, "ωB97M-V in C-PCM": -11.6}, "energy_without_thermal_terms_by_ωB97M-V_kJ_per_mol": -78.0, "centre": "Si6", "centre's_charge": 2.0, "centre's_neighbours": [{"atoms": "Si6–O5", "group": "OH(Ge), which leaves", "length_ang": 2.038, "bond_order": 0.31, "charge": -0.82, "hydrogen_bonds_accepted": 0}, {"atoms": "Si6–F7", "group": "F", "length_ang": 1.63, "bond_order": 0.58, "charge": -0.6, "hydrogen_bonds_accepted": 0, "angle_from_the_leaving_atom": 82}, {"atoms": "Si6–F8", "group": "F", "length_ang": 1.629, "bond_order": 0.59, "charge": -0.6, "hydrogen_bonds_accepted": 0, "angle_from_the_leaving_atom": 82}, {"atoms": "Si6–F9", "group": "F", "length_ang": 1.667, "bond_order": 0.55, "charge": -0.63, "hydrogen_bonds_accepted": 0, "angle_from_the_leaving_atom": 169}, {"atoms": "Si6–O10", "group": "OH", "length_ang": 1.592, "bond_order": 0.9, "charge": -1.03, "hydrogen_bonds_accepted": 0, "angle_from_the_leaving_atom": 92}], "other_changing_bonds": [{"atoms": "O10–H17", "length_ang": 1.157, "bond_order": 0.47}, {"atoms": "O11–H17", "length_ang": 1.268, "bond_order": 0.38}]}, "the products' complex"], "barrier_at_25_C_kJ_per_mol": {"ωB97M-V": 86.7, "PBE0-D3(BJ)": 77.7, "r²SCAN-D4": 72.3, "LC-ωPBE-D3(BJ)": 84.9, "ωB97M-V in C-PCM": 95.4}}, "net_reaction": {"about": "That bond's reaction with the neutral reagent, between separate molecules in the continuum with no explicit water, each at 1 mol/L but for water, which is pure. Against eight measured equilibria, ωB97M-V's net reactions are 28 kJ/mol (109%) too favourable for the four in which HF replaces a borate's OH, and 6 (47%) off on average for the rest.", "smiles": "O + [OH][Ge]([OH])([OH])[O][Si](F)(F)F >> O[Si](F)(F)F + [OH][Ge]([OH])([OH])[OH]", "free_energy_at_25_C_kJ_per_mol": {"ωB97M-V": -3.4, "PBE0-D3(BJ)": -3.8, "r²SCAN-D4": -5.0, "LC-ωPBE-D3(BJ)": -2.1, "CCSD(T)": -3.6, "ωB97M-V in C-PCM": -3.0}, "energy_without_thermal_terms_by_ωB97M-V_kJ_per_mol": 14.2}, "other_saddles_or_held_points": {"about": "These are the structures' own B3LYP-D4 energies, with no thermal terms, above the reactants' complex. None is on the paths above.", "list": [{"between": ["the products' complex", "an adduct"], "is_a_saddle": true, "energy_kJ_per_mol": 19.5, "changing_bonds_ang": ["O–H 1.28", "O–Si 2.00", "O–H 1.16"]}, {"between": ["the products' complex", "intermediate 1"], "is_a_saddle": true, "energy_kJ_per_mol": 29.2, "changing_bonds_ang": ["O–Si 2.60", "O–H 1.65"]}, {"between": ["intermediate 2", "an adduct"], "is_a_saddle": true, "energy_kJ_per_mol": 33.8, "changing_bonds_ang": ["O–H 1.50", "O–H 1.54", "O–H 1.05", "O–H 1.28", "O–H 1.15", "O–H 1.04"]}]}, "starts_in_the_search": 9769, "doubts": ["Some of these results are doubtful; see the notes after them."], "series": ["SiF₃ bound to a glass's dopant through O, in which what changes is the group that leaves", "SiF₃–OGe(OH)₃ with each etchant"], "structures_ang": {"the separate cluster": ["O -0.639 -1.499 -1.902", "Ge 0.127 -1.012 -0.395", "O -0.055 -2.439 0.616", "O 1.752 -0.330 -0.516", "O -0.787 0.347 0.323", "Si -0.671 1.840 0.829", "F -2.100 2.400 1.221", "F -0.073 2.823 -0.263", "F 0.247 1.987 2.114", "H -0.573 -0.823 -2.597", "H 0.378 -2.349 1.482", "H 2.395 -0.945 -0.910"], "the reactants' complex": ["O -2.791 0.112 -0.017", "Ge -1.141 0.765 -0.050", "O -0.172 0.432 -1.427", "O -1.357 2.458 0.431", "O -0.323 -0.010 1.413", "Si 0.797 -1.063 1.738", "F 1.296 -0.924 3.242", "F 0.320 -2.574 1.583", "F 2.103 -0.936 0.835", "O -0.145 -2.153 -1.918", "O 1.136 3.578 0.382", "O -2.477 -2.558 -0.562", "O 2.187 1.561 -1.128", "H -2.766 -0.862 -0.207", "H -0.096 -1.160 -1.745", "H -0.481 2.927 0.437", "H 0.662 -2.525 -1.534", "H 1.536 3.557 1.265", "H 1.601 2.865 -0.129", "H -1.599 -2.504 -1.022", "H -2.298 -3.028 0.267", "H 1.303 1.094 -1.267", "H 2.705 0.947 -0.586"], "saddle 1": ["O 0.743 1.293 -1.210", "Ge 0.462 -0.183 -2.036", "O 0.380 -0.130 -3.819", "O 1.584 -1.537 -1.781", "O -1.175 -0.827 -1.543", "Si -2.104 -1.063 -0.283", "F -2.556 -2.612 -0.388", "F -3.542 -0.374 -0.279", "F -1.442 -1.071 1.170", "O -1.594 1.405 0.120", "O 1.722 0.956 1.192", "O 1.826 -1.768 0.936", "O -0.439 1.747 2.685", "H -1.340 1.529 1.060", "H -0.023 0.692 -4.140", "H 1.705 -1.696 -0.808", "H -0.732 1.499 -0.370", "H 2.571 1.415 1.275", "H 1.398 1.124 0.245", "H 0.993 -2.101 1.302", "H 1.813 -0.795 1.121", "H -0.651 1.033 3.305", "H 0.400 1.463 2.245"], "intermediate 1": ["O 1.725 3.018 0.075", "Ge 0.389 1.849 -0.001", "O -0.775 2.623 -1.077", "O -0.249 1.583 1.633", "O 0.855 0.297 -0.712", "Si 1.957 -0.840 -0.217", "F 3.239 -1.140 -1.190", "F 1.071 -2.049 -1.054", "F 2.898 0.340 0.619", "O -0.987 -1.037 1.890", "O 1.745 -1.713 1.195", "O -2.703 0.804 -1.629", "O -1.654 -1.611 -0.779", "H 2.524 2.580 0.416", "H -3.486 0.939 -1.073", "H -0.572 0.649 1.752", "H -1.386 -1.259 1.019", "H 2.212 -1.335 1.954", "H -0.716 -1.794 -0.997", "H -0.086 -1.414 1.821", "H -1.520 1.996 -1.288", "H -2.339 -0.070 -1.346", "H -2.141 -2.416 -1.012"], "saddle 2": ["O 0.282 0.533 2.265", "Ge 1.461 0.500 0.946", "O 2.191 2.113 0.774", "O 2.741 -0.620 1.479", "O 0.768 -0.106 -0.559", "Si -0.019 0.739 -1.839", "F 1.256 0.897 -2.864", "F -1.162 1.456 -2.863", "F -0.625 -0.734 -2.340", "O 0.004 2.168 -0.908", "O -1.530 -1.425 1.661", "O -2.315 0.480 -0.234", "O 0.095 -2.721 -0.086", "H -0.393 -0.183 2.153", "H 1.600 2.595 0.158", "H 3.414 -0.763 0.794", "H -0.464 2.911 -1.315", "H -1.011 -2.051 1.095", "H -2.050 -1.965 2.275", "H -2.121 -0.192 0.455", "H -2.093 1.324 0.187", "H -0.381 -3.132 -0.823", "H 0.352 -1.824 -0.412"], "intermediate 2": ["O 0.395 0.399 2.330", "Ge 1.466 0.375 0.912", "O 2.164 1.992 0.665", "O 2.766 -0.756 1.367", "O 0.637 -0.199 -0.524", "Si -0.325 0.628 -1.731", "F 0.827 0.450 -2.947", "F -1.416 1.405 -2.786", "F -1.068 -0.848 -2.091", "O 0.225 2.179 -1.162", "O -1.747 -1.159 1.477", "O -1.816 0.780 -0.368", "O -0.100 -2.770 0.046", "H -0.407 -0.151 2.170", "H 1.591 2.379 -0.045", "H 3.447 -0.833 0.679", "H -0.112 2.916 -1.688", "H -1.263 -1.911 1.049", "H -2.532 -1.529 1.907", "H -1.851 0.043 0.305", "H -1.725 1.600 0.143", "H 0.211 -1.893 -0.295", "H 0.633 -3.098 0.588"], "saddle 3": ["O 1.731 1.755 1.660", "Ge 1.858 0.175 0.848", "O 3.213 0.092 -0.314", "O 2.260 -0.855 2.249", "O 0.386 -0.394 0.070", "Si -0.178 0.418 -1.466", "F 1.287 -0.147 -2.251", "F -0.620 1.140 -2.957", "F -0.953 -1.031 -1.898", "O 0.650 1.878 -0.924", "O -3.077 -0.686 0.634", "O -1.700 0.937 -0.702", "O -1.149 -2.023 1.192", "H 1.331 2.348 0.995", "H 2.800 0.016 -1.201", "H 2.477 -1.763 1.984", "H 1.096 2.343 -1.644", "H -2.149 -1.444 0.974", "H -3.683 -1.156 0.039", "H -2.558 0.017 0.053", "H -1.594 1.782 -0.245", "H -0.443 -1.383 0.754", "H -0.983 -2.020 2.149"], "intermediate 3": ["O 1.644 1.747 1.682", "Ge 1.886 0.189 0.880", "O 3.186 0.122 -0.326", "O 2.293 -0.843 2.264", "O 0.421 -0.454 0.063", "Si -0.222 0.464 -1.557", "F 1.233 -0.148 -2.284", "F -0.647 1.197 -3.018", "F -0.990 -0.988 -1.934", "O 0.681 1.830 -0.938", "O -3.290 -0.659 0.607", "O -1.651 0.961 -0.702", "O -1.133 -2.099 1.305", "H 1.246 2.332 1.008", "H 2.764 0.037 -1.208", "H 2.567 -1.734 1.996", "H 1.329 2.171 -1.569", "H -2.010 -1.660 1.128", "H -3.868 -1.090 -0.040", "H -2.714 -0.035 0.077", "H -1.542 1.822 -0.276", "H -0.175 -1.103 0.578", "H -1.008 -2.059 2.265"], "saddle 4": ["O 0.768 -1.978 0.502", "Ge -0.689 -0.980 0.711", "O -2.049 -1.461 -0.313", "O -1.051 -1.259 2.418", "O -0.394 0.744 0.336", "Si 0.020 1.276 -1.689", "F 0.241 1.512 -3.335", "F -1.596 0.728 -1.894", "F 0.468 -0.382 -1.787", "O 1.634 1.607 -1.197", "O 1.083 2.023 2.114", "O -0.617 2.826 -1.308", "O 0.250 -4.745 0.629", "H 1.164 -1.766 -0.364", "H -2.115 -0.812 -1.047", "H -1.891 -0.854 2.690", "H 1.773 2.481 -0.810", "H 0.910 2.977 2.064", "H 2.024 1.935 1.897", "H 0.185 1.226 1.000", "H 0.030 3.542 -1.337", "H -0.584 -4.857 0.148", "H 0.436 -3.783 0.569"], "the products' complex": ["O -1.542 1.339 -0.251", "Ge -2.129 -0.307 -0.629", "O -3.805 -0.216 -1.200", "O -2.042 -1.315 0.826", "O -1.308 -0.989 -2.033", "Si 1.551 0.065 1.758", "F 2.724 -1.158 1.903", "F 0.349 1.305 1.692", "F 2.294 0.912 2.949", "O 2.005 0.329 0.182", "O 0.325 -1.013 2.158", "O 0.799 2.123 -1.516", "O 1.251 -1.694 -1.513", "H -0.967 1.344 0.549", "H -4.394 0.219 -0.562", "H -1.193 -1.187 1.325", "H 1.565 1.058 -0.320", "H 0.644 -1.913 2.320", "H 1.617 -0.988 -0.926", "H 0.933 3.065 -1.334", "H -0.124 1.939 -1.227", "H 1.810 -1.681 -2.305", "H -0.361 -1.238 -1.847"], "saddle 5": ["O 1.629 2.672 0.471", "Ge 0.228 1.573 0.403", "O -1.069 2.187 -0.517", "O -0.121 1.053 2.074", "O 0.833 -0.001 -0.423", "Si 2.174 -0.992 -0.059", "F 1.544 -2.176 -1.079", "F 2.762 0.217 1.003", "F 2.018 -2.002 1.221", "O -2.363 -0.535 1.843", "O 3.572 -0.961 -0.951", "O -2.832 0.351 -0.732", "O -0.870 -0.898 -1.897", "H 2.407 2.176 0.784", "H -2.207 1.167 -0.658", "H -0.920 0.466 2.073", "H -2.115 -1.470 1.782", "H 4.237 -0.336 -0.629", "H -0.906 -1.863 -1.793", "H -2.639 -0.285 0.929", "H -3.650 0.639 -1.161", "H -1.736 -0.525 -1.534", "H 0.024 -0.457 -1.152"], "intermediate 4": ["O 2.699 -1.034 0.398", "Ge 1.588 0.341 0.171", "O 1.017 1.008 1.631", "O 2.295 1.578 -0.907", "O 0.183 -0.371 -0.818", "Si -0.290 -2.130 -1.240", "F -0.651 -3.663 -1.799", "F -1.331 -1.460 -2.301", "F 1.271 -2.316 -1.700", "O -0.966 -0.655 2.280", "O -0.762 -2.469 0.284", "O -0.848 2.831 1.210", "O -1.668 1.410 -0.927", "H 2.752 -1.592 -0.397", "H -0.089 2.198 1.398", "H 2.637 1.198 -1.733", "H -1.790 -0.157 2.168", "H -0.805 -1.752 0.972", "H -2.544 1.043 -0.732", "H -0.237 0.011 2.103", "H -0.430 3.674 0.978", "H -1.445 1.998 -0.153", "H -0.586 0.307 -0.887"], "saddle 6": ["O 2.246 1.587 -2.054", "Ge 1.194 0.389 -1.297", "O 0.211 -0.417 -2.529", "O 2.254 -0.678 -0.389", "O 0.032 1.181 -0.154", "Si 0.339 1.702 1.793", "F 1.783 2.171 1.197", "F -0.916 2.693 1.482", "F 0.632 2.429 3.264", "O 0.081 0.211 2.288", "O 0.410 -1.834 1.030", "O -1.298 -2.061 -0.924", "O -2.422 0.372 -0.573", "H 1.757 2.223 -2.602", "H -0.373 -1.092 -2.098", "H 1.659 -1.250 0.204", "H 0.213 -0.766 1.684", "H -0.666 -2.097 -0.131", "H 0.588 -2.556 1.649", "H -1.631 -2.958 -1.072", "H -2.206 -0.588 -0.680", "H -2.959 0.428 0.232", "H -0.931 0.911 -0.320"]}, "notes_on_the_results": {"doubts": ["For saddle 4: the surface is so flat that the vibrations don't confirm it as a saddle."]}, "run_times": ["search by a learned potential (OrbMol-v2) plus a model of solvation, 3 runs (11 to 23 atoms): 102 to 963 s each on 16 vCPUs (AMD EPYC, Intel Xeon).", "convergence of saddles, with the descents to their ends, by B3LYP-D4 in C-PCM water, in PySCF, 11 runs (23 atoms): 318 to 956 s each on 8 vCPUs (AMD EPYC, Intel Xeon).", "relaxation of the lowest candidates by B3LYP-D4 in C-PCM water, in PySCF, 8 runs (12 to 23 atoms): 81 to 1,493 s each on 8 vCPUs (AMD EPYC, Intel Xeon).", "vibrations by B3LYP-D4 in C-PCM water, in PySCF, 13 runs (12 to 23 atoms): 123 to 1,178 s each on 16 vCPUs (AMD EPYC, Intel Xeon).", "relaxation of the lowest candidates by B3LYP-D4 in C-PCM water, in PySCF, 4 runs (3 to 11 atoms): 16 to 108 s each on 4 vCPUs (AMD EPYC, Intel Xeon).", "vibrations by B3LYP-D4 in C-PCM water, in PySCF, 4 runs (3 to 11 atoms): 7 to 126 s each on 4 vCPUs (AMD EPYC).", "search by a learned potential (OrbMol-v2) plus a model of solvation, 3 runs (3 to 9 atoms): 10 to 198 s each on 4 vCPUs (AMD EPYC, Intel Xeon).", "def2-TZVPD single points in PySCF, in four functionals in SMD water, and in ωB97M-V also in C-PCM and a vacuum, 12 runs (23 atoms): 466 to 704 s each on 8 vCPUs (AMD EPYC, Intel Xeon).", "def2-TZVPD single points in PySCF, in four functionals in SMD water, and in ωB97M-V also in C-PCM and a vacuum, 5 runs (3 to 12 atoms): 18 to 224 s each on 4 vCPUs (AMD EPYC)."]}